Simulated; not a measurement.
{"formula": "Mg3ZnSe4", "space_group": "P-43m", "property": "point defect", "of": {"defect": "Zn on Mg's site"}, "method": {"name": "r²SCAN+rVV10 supercell at one k-point, searched from several starting structures in PBEsol, corrected for its size, and set against HSE06's band edges", "program": "VASP 6.6.1, with our DFT code for the band edges and the permittivity, and pydefect 0.10.1 for the correction", "known_error": "This sort of defect wasn't checked systematically, but donors' levels deeper than 0.1 eV were 0.4 eV from measured ones on average, and anion vacancies' 0.6 eV; formation energies were 0.5 eV off for Schottky and Frenkel pairs, nearly all in halides, and a like calculation of neutral oxygen vacancies was 0.8 eV off."}, "notes": ["Charges from +2 to −2 were calculated, in a supercell of 48 atoms whose images lie 10.1 Å apart. There, at one mean-value k-point, away from Γ, VASP relaxed 18 defect structures with PBEsol, and then, with r²SCAN+rVV10, the best at each charge that the defect held. A relaxation stops, often at its first step in the second functional, once it is predicted to gain under 4 meV more in the first or 8 meV in the second, and that gain is counted. One that runs out of steps may have up to 50 meV left. The size correction (after Kumagai and Oba) uses a static permittivity of 7.3.", "An electron that might trap itself beside it wasn't sought. Only the nearest neighbours are listed, so longer bonds may be left out. HSE06 often makes so wide a gap too narrow, by a few tenths of an eV or, in the widest, by over 2 eV, so levels may lie further from one edge or both than is given, and one just inside the true gap may be missed. The edges' error also passes into the formation energies of charged states, and of those with a shallow or localised carrier.", "The remaining notes are on the crystal's structure and ground state.", "The gap in r²SCAN+rVV10 is typically 20 to 30% too narrow, by our tests."], "caution": "Some of these results are doubtful; see the notes after them.", "values": {"host_band_gap_eV": 3.25, "stable_charges": [0], "transition_levels": [], "formation_energy_with_fermi_level_at_valence_band_top_eV": {"+2": 0.7, "0": 0.02}, "formation_energy_with_fermi_level_in_mid_gap_eV": 0.02, "growth_for_these_energies": {"favours_the_defect": "most", "chemical_potentials_from_elements_at_0_K_eV": {"Zn": 0.0, "Mg": -1.29}, "in_equilibrium_with": ["the phases into which the crystal would decompose, in its place", "solid MgSe from the Materials Project", "solid ZnSe from the Materials Project"]}}, "structure": {"cell": {"a": 5.857}, "sites": [["Mg", "3c", 0, 0.5, 0.5], ["Zn", "1a", 0, 0, 0], ["Se", "4e", 0.2434, 0.2434, 0.2434]], "relaxed_in": "r²SCAN+rVV10", "starting_structure": "a calculated one from the Alexandria database"}, "ground_state": {"method": "r²SCAN+rVV10", "program": "our DFT code", "energy_above_hull_meV_per_atom": 31, "magnetic_order": "none"}, "notes_on_the_results": {"notes": ["Aligned by the mean electrostatic potential, HSE06's valence-band top lies 0.34 eV below r²SCAN+rVV10's, and its conduction-band bottom 0.13 eV above r²SCAN+rVV10's, whose gap is 2.78 eV with the supercell's settings. Unless it is said below, a deep level stays put while those edges move, so its depth changes by that edge's shift.", "The defect is neutral at every Fermi level, with no level in the gap. No positive state was found to be stable in the gap (though the crossing (+2/0) lies only 0.34 eV inside the valence band).", "At a charge of 0, it has 4 Se at 2.46 Å, where Mg had 4 Se at 2.56 Å.", "At a charge of +2 it or the atoms near it can rearrange, but the best such structure that was found misses being stable by 0.68 eV where it comes nearest: it has 4 Se at 2.35 to 2.58 Å, where Mg had 4 Se at 2.56 Å, and lies 0.5 Å off the site, and 2 Se atoms have moved 0.9 Å off their sites, and two Se have formed a bond of 2.44 Å.", "These energies put the crystal 31 meV per atom above its competing phases of other formulas, so it is taken as level with them, which narrows the chemical potentials' range or fixes them.", "With the Fermi level at the valence-band top, the formation energy is 4.40 eV at a charge of −1 and 8.18 eV at −2. By these runs those charges are never stable, and in a larger cell the defect may not keep them."]}, "run_times": {"this_property": ["Our DFT code, r²SCAN single point, 2 runs (8 atoms): 7 s (54 k-points) and 27 s (256 k-points) on 4 vCPUs.", "Our DFT code, r²SCAN single point with band energies, 3 runs (8 atoms): from 4 s (54 k-points, bands at 2 k-points) to 9 s (54 k-points, bands at 19 k-points) on 4 vCPUs, summing to 21 s.", "Our DFT code, HSE06 single point (8 atoms, 54 k-points): 9 s on 16 vCPUs (AMD EPYC).", "Our DFT code, r²SCAN DFPT Γ-point phonons, permittivity and Born charges with their ground state (8 atoms, 5×5×5 k-mesh, further k-points of its own for the field's response): 71 s on 4 vCPUs (Intel Xeon 6975P-C).", "pydefect, finite-size charge corrections, 20 runs: 2 to 4 s each on 4 vCPUs (AMD EPYC), summing to 61 s.", "Its runs, timed or not, include those on the perfect crystal, and any on an element, but not those behind its hull of competing phases."]}}